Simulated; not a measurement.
{"formula": "MnPd14Bi", "space_group": "P4/mmm", "property": "Bader charges", "method": {"name": "r²SCAN, with Bader's analysis of the density", "program": "our DFT code", "known_error": "In our tests on over 100 crystals, our DFT code's and VASP's mean charges of an element differed by 0.01 e in the median, and by about 0.3 e at most, in perchlorates, where our DFT code's match a calculation with all the electrons."}, "notes": ["Sites are numbered by element in the order of the structure's list, and are given only where an element's atoms differ by 0.05 e or more.", "A Bader charge is not an oxidation state: in a salt it's usually smaller, and in an alloy it also counts how the atoms share the space.", "Our own script averages the atoms' charges, and gives any maximum of the density on a bond between two like atoms of a non-metal or metalloid to those atoms.", "Electrons between the atoms, as in an electride, count as an atom's unless the density has a maximum there.", "The values leave out spin–orbit coupling.", "The remaining notes are on the crystal's structure and ground state.", "r²SCAN can give a metal moments that are too large, or that the real one lacks, and can choose the wrong order."], "caution": "The crystal's structure or ground state is in some doubt; see the notes after the results.", "values": {"mean_charges_e": {"Mn": 0.98, "Pd": -0.12, "Bi": 0.76}, "charges_of_unlike_sites_e": {"Pd1": -0.03, "Pd2": -0.03, "Pd3": -0.03, "Pd4": -0.24, "Pd5": -0.14}, "mean_basin_volumes_Å3": {"Mn": 11.1, "Pd": 15.6, "Bi": 17.2}}, "structure": {"cell": {"a": 5.614, "c": 7.843}, "sites": [["Mn", "1a", 0, 0, 0], ["Pd", "1b", 0, 0, 0.5], ["Pd", "1d", 0.5, 0.5, 0.5], ["Pd", "2e", 0, 0.5, 0.5], ["Pd", "2f", 0, 0.5, 0], ["Pd", "8r", 0.2462, 0.2462, 0.252], ["Bi", "1c", 0.5, 0.5, 0]], "relaxed_in": "r²SCAN", "starting_structure": "a calculated one from the Alexandria database"}, "ground_state": {"method": "r²SCAN", "program": "our DFT code", "energy_above_hull_meV_per_atom": 21, "magnetic_order": "ferromagnetic", "kind_of_order_is_decided_in_this_method": false}, "notes_on_the_results": {"notes": ["The remaining notes are on the crystal's structure and ground state.", "The magnetic order is undecided, since the lowest states are too close to rank with confidence."]}, "run_times": {"this_property": ["Our DFT code, r²SCAN single point with Bader charges (16 atoms, 864 k-points, spin-polarised): 60 s on 16 vCPUs (AMD EPYC)."]}}